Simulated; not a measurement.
{"formula": "MgMn3CrO8", "space_group": "C2/m", "property": "band gap", "method": {"name": "HSE06, without phonons or spin–orbit coupling", "program": "dft", "known_error": "In our tests on 44 magnetic insulators of 3d metals, HSE06 missed the measured gap, mostly an edge of absorption, by 0.7 eV on average, and was usually too wide."}, "notes": ["The least direct gap is taken within one spin.", "HSE06's band edges were sought on its k-mesh, at points where the ground state's bands lie at or near their edges, and where its own levels pointed to a narrower gap. So a place that symmetry doesn't fix is usually taken from those bands, and is only rough.", "HSE06 can hold up moments and open a false gap in a compound that is really a metal, as many with one d electron or a mixed valence are.", "Coordinates of k are in the reciprocal axes of the conventional cell.", "The remaining notes are on the crystal's structure and ground state.", "r²SCAN+U can choose the wrong magnetic order, or give one to a crystal that really has none."], "values": {"band_gap_eV": 1.82, "gap_type": "indirect", "valence_top_at": "Γ", "conduction_bottom_at": "zone-boundary point k = (1, 0, 0)", "least_direct_gap_eV": 2.39, "least_direct_gap_at": "near k = (0.69, 0.35, −0.44)", "sizes_of_the_largest_moments_within_atomic_spheres_μB": {"Mn": 3.33, "Cr": 2.46}}, "structure": {"cell": {"a": 9.886, "b": 5.76, "c": 5.747, "beta": 122.07}, "sites": [["Mg", "2a", 0, 0, 0], ["Mn", "2b", 0, 0.5, 0], ["Mn", "4f", 0.25, 0.25, 0.5], ["Cr", "2d", 0, 0.5, 0.5], ["O", "4i", 0.2412, 0, 0.703], ["O", "4i", 0.2593, 0, 0.2866], ["O", "8j", 0.0227, 0.2686, 0.2607]], "relaxed_in": "r²SCAN+U (U = 1.7 eV on Mn and 1 eV on Cr)", "starting_structure": "a calculated one from the Materials Project"}, "ground_state": {"method": "r²SCAN+U", "program": "dft", "energy_above_hull_meV_per_atom": 88, "band_gap_eV": 0.49, "magnetic_order": "ferrimagnetic"}, "notes_on_the_results": {"notes": ["Both edges belong to the majority spin.", "The remaining notes are on the crystal's structure and ground state.", "The crystal's relaxation began in space group P-1 with 13 atoms in the primitive cell, and ended within 0.03 Å of the higher symmetry of space group C2/m.", "Another structure of this formula, one from the Materials Project in space group Cm, lies 41 meV per atom below the crystal."]}, "run_times": {"this_property": ["HSE06 single point with band energies (13 atoms, 48 k-points, bands at 3 k-points, spin-polarised): 41 s on 16 vCPUs (Intel Xeon)."]}}